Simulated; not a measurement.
{"title": "Hydrogen abstraction by a radical, on α-cristobalite SiO₂(101) with 4.9 single silanols per nm²: first SiMe₃(NMe₂) binds at O–H and loses NMe₂ as HNMe₂; and in this step the radical OH takes a hydrogen from the grafted group's Me", "sort": "hydrogen abstraction by a radical", "process": "Steps of this sort occur in a plasma's half-cycle of atomic layer deposition. These molecules and this surface are one of many combinations that were calculated for comparison, and need not be a working process.", "equation": "O–SiMe₃* + OH → O–SiMe₂(CH₂)* + H₂O", "notation": "A star marks what is bound to the surface. The atoms before a grafted atom count the surface's hydrogens that its ligands have taken, and it may be bonded to more. Me is methyl and NMe₂ is dimethylamido.", "surface": "α-cristobalite SiO₂(101) with 4.9 single silanols per nm², carrying the product of O–H* + SiMe₃(NMe₂) → O–SiMe₃* + HNMe₂. Its Si atom is bonded to one O of the face's own", "molecules": ["SiMe₃(NMe₂), (dimethylamino)trimethylsilane (DMATMS)", "OH, hydroxyl radical"], "series": [{"series": "on α-cristobalite SiO₂(101) with 4.9 single silanols per nm²: first a precursor of Si binds at O–H and loses NMe₂ as HNMe₂; and in this step the radical OH takes a hydrogen from the grafted group's Me", "what_changes": "the rest of the precursor", "here": "SiMe₃(NMe₂)"}, {"series": "on α-cristobalite SiO₂(101) with 4.9 single silanols per nm²: first SiMe₃(NMe₂) binds at O–H and loses NMe₂ as HNMe₂; and in this step the radical R takes a hydrogen from the grafted group's Me", "what_changes": "the radical R", "here": "OH"}], "method": {"slab": "The slab was cut from the bulk crystal, with two sheets of tetrahedra. Its lowest layers are held at the bulk's places, and their cut bonds are capped with H. Its top was annealed with the learned potential PET-MAD-S 1.6, and r²SCAN+rVV10 then chose among several forms. The cell has r²SCAN+rVV10's own lattice constants. For this record DFT relaxed all but the 40 held atoms of the slab's 124 (Si₃₃C₃H₂₄O₆₄), in a periodic cell of 12.86 by 12.86 Å at 99° (1.63 nm²) that is 27.5 Å high.", "dft": "Plane-wave PAW DFT in our DFT code, with a cutoff of 540 eV (around which the plane waves fade out), the Γ point alone, Gaussian smearing of 0.01 eV and a dipole correction. Each gas is one molecule in a box, at the same cutoff. Structures were converged on r²SCAN+rVV10's own forces, to 0.03 eV/Å unless a doubt says otherwise, by our optimiser, in which a learned potential only chooses the next point. Each energy is then a single point with a search for lower electronic states, magnetic ones included. The values in HSE06-D3(BJ), rev-vdW-DF2, RPBE and ωB97M-V are such single points on r²SCAN+rVV10's structures, and not those methods' own minima or saddles. RPBE has no dispersion term, so can put a state that dispersion binds, as it does a large adsorbed molecule, far too high.", "search": "The radical was set down by rule at the 2 most open sites, and the path was sought in DFT from there, with no wider search. Another path, or another reaction altogether, may exist.", "clusters": "A value “on a cluster” is the slab's in ωB97M-V, plus the named method's less ωB97M-V's on CH7OSi, which is cut from each structure around the reacting atoms, with H on its 3 cut bonds. A gas is its own cluster. Those runs are our DFT code's, all-electron and scalar-relativistic, with the functionals in x2c-TZVPPall with added diffuse functions, and with no counterpoise correction. CCSD(T) is on restricted Hartree–Fock orbitals, with a frozen core and frozen natural orbitals, in x2c-TZVPPall, and MP2 adds the step to x2c-QZVPPall with diffuse functions, without extrapolating. Whatever the cluster leaves out, such as most of a molecule's binding by dispersion, stays the hybrid's. As a test of the cut, the change from r²SCAN+rVV10 to ωB97M-V in the reaction energy differs by 0.01 eV between cluster and slab, or 1% of that value.", "zero_point_terms": "They are harmonic, from the vibrations of 7 atoms at and around the reacting bonds, with all the others held. Each is for r²SCAN+rVV10's own states, and needn't suit a method whose value is between others.", "warnings": "The optimiser's points go through the program's interface for dynamics, which can warn of a trajectory's energy whenever the search jumps to an unrelated structure. A real change of electronic state at a given structure shows against its single point, and is then listed as a doubt."}, "known_errors": ["This sort of step hasn't been checked against measurements. Where 17 of our saddles' energies from the gas were set against experiments, mostly for small molecules on silicon and metals, r²SCAN+rVV10 was off by 0.38 eV on average (70% of their mean size), and too low in 16. On the same structures the error was 0.30 eV (55%) in rev-vdW-DF2, 0.28 eV (51%) in RPBE.", "On our structures, mostly of non-metals, VASP's single points repeated 133 of r²SCAN+rVV10's barriers to 0.008 eV on average (1% of their mean size), and 159 reaction energies to 0.012 eV (1%). A finer k-mesh moved such values by under 0.01 eV on average (under 1%), and by 0.17 eV at most.", "Energies are electronic ones, extrapolated to no smearing, with no zero-point, thermal or entropy terms and no spin–orbit coupling. They hold for this slab and coverage, and the slab's size wasn't varied for this case."], "reacting_bonds": {"site_and_mechanism": "from a CH₃ bonded to one Si", "bonds_to_form": ["O125–H116"], "bonds_to_break": ["C113–H116"]}, "outcome": "No barrier was found along this path. DFT followed it downhill to the reacted state. It starts 0.06 eV below the reactants apart, with the gas's nearest atom 2.3 Å from one of the surface's. The path's largest rise is from the path's end to the products apart.", "values": [{"quantity": "barrier from the path's start to its end", "definition": "No saddle was found, in r²SCAN+rVV10. The other methods didn't test that.", "eV": {"r²SCAN+rVV10": 0.0}}, {"quantity": "largest rise", "definition": "Each method's own largest rise from one state to a later one, between the reactants and the products, among the states that it calculated. In r²SCAN+rVV10 it's from the path's end to the products apart.", "eV": {"r²SCAN+rVV10": 0.12, "CCSD(T) on a cluster": 0.1, "HSE06-D3(BJ)": 0.11, "rev-vdW-DF2": 0.11, "RPBE": 0.0, "ωB97M-V": 0.11}, "agreement": "The slab's 4 methods with dispersion span 0.01 eV, or 8% of r²SCAN+rVV10's value.", "zero_point_term_to_add_eV": {"r²SCAN+rVV10": -0.04}}, {"quantity": "reaction energy", "definition": "The energy of the products apart less that of the reactants apart. It's negative where the step releases energy. The surface after was relaxed from this path's end, and may not be in its lowest form.", "eV": {"r²SCAN+rVV10": -0.82, "CCSD(T) on a cluster": -0.78, "HSE06-D3(BJ)": -0.75, "rev-vdW-DF2": -0.89, "RPBE": -0.82, "ωB97M-V": -0.73}, "agreement": "The slab's 4 methods with dispersion agree on the sign, and span 0.16 eV, or 20% of r²SCAN+rVV10's value. RPBE, without dispersion, has the same sign as r²SCAN+rVV10.", "zero_point_term_to_add_eV": {"r²SCAN+rVV10": -0.01}}, {"quantity": "reaction energy before anything leaves", "definition": "The energy of the path's end less that of the reactants apart.", "eV": {"r²SCAN+rVV10": -0.94, "CCSD(T) on a cluster": -0.88, "HSE06-D3(BJ)": -0.86, "rev-vdW-DF2": -1.0, "RPBE": -0.82, "ωB97M-V": -0.84}, "agreement": "The slab's 4 methods with dispersion agree on the sign, and span 0.16 eV, or 17% of r²SCAN+rVV10's value. RPBE, without dispersion, has the same sign as r²SCAN+rVV10.", "zero_point_term_to_add_eV": {"r²SCAN+rVV10": 0.03}}, {"quantity": "desorption energy of what leaves", "definition": "The energy of the products apart less that of the path's end. It includes the surface's relaxation afterwards, and no barrier to it was searched for.", "eV": {"r²SCAN+rVV10": 0.12, "CCSD(T) on a cluster": 0.1, "HSE06-D3(BJ)": 0.11, "rev-vdW-DF2": 0.11, "RPBE": 0.0, "ωB97M-V": 0.11}, "agreement": "The slab's 4 methods with dispersion agree on the sign, and span 0.01 eV, or 8% of r²SCAN+rVV10's value.", "zero_point_term_to_add_eV": {"r²SCAN+rVV10": -0.04}}], "notes": ["A separate search over sites and conformers found no product of this equation alone that lies more than 0.05 eV below this path's."], "states": {"about": "All of these are r²SCAN+rVV10's, unless a key names another method. An atom's number is its place in the cell, and a bonded neighbour is any atom within about 1.3 times the sum of the covalent radii, which at a saddle can be a mere contact. Energies count from the surface before the step, with any arriving gas far away. Stiff vibrations are the harmonic ones above 1300 cm⁻¹, of the atoms around the reacting bonds alone. Atoms' moments are Hirshfeld's. A slab's gap and edges are those of the whole thin slab at its k-points, surface states and underside included, so they aren't the material's own. Where a molecule has no bound empty level, its LUMO is a state of its box. The dipole is the whole cell's, and is positive where its positive end is on top.", "in_order": [{"state": "the surface before the step", "is": "a minimum", "lengths_Å": {"C113–H116": 1.09}, "stiff_vibrations_per_cm": [1458, 1468, 3014, 3092, 3100], "bonded_neighbours_Å": {"C113": "H116 1.09, H114 1.09, H115 1.09, Si112 1.86", "H116": "C113 1.09"}, "bader_charges_e": {"C113": -0.76, "H116": 0.01}, "gap_eV": {"r²SCAN+rVV10": 5.97, "HSE06-D3(BJ)": 6.82}, "band_edges_from_the_vacuum_eV": {"r²SCAN+rVV10": {"highest_filled": -7.32, "lowest_empty": -1.35}, "HSE06-D3(BJ)": {"highest_filled": -7.99, "lowest_empty": -1.17}}, "dipole_e_Å": 0.13}, {"state": "the arriving gas", "is": "a molecule of HO", "stiff_vibrations_per_cm": [3717], "bonded_neighbours_Å": {"O125": "H126 0.97"}, "bader_charges_e": {"O125": -0.56}, "moments_muB": {"molecule": 1.0, "O125": 0.96}, "homo_lumo_gap_eV": {"r²SCAN+rVV10": 2.34, "HSE06-D3(BJ)": 4.1}}, {"state": "the path's start", "is": "no minimum, but the point from which DFT's free relaxation began, as a rule placed it", "energy_eV": -0.06, "lengths_Å": {"O125–H116": 2.31, "C113–H116": 1.1}}, {"state": "the path's end", "is": "a minimum", "energy_eV": -0.94, "lengths_Å": {"O125–H116": 0.96, "C113–H116": 2.43}, "stiff_vibrations_per_cm": [1386, 1636, 3095, 3191, 3760, 3882], "bonded_neighbours_Å": {"C113": "H115 1.09, H114 1.09, Si112 1.85", "H116": "O125 0.96", "O125": "H126 0.96, H116 0.96"}, "bader_charges_e": {"C113": -0.84, "H116": 0.57, "O125": -1.15}, "moments_muB": {"cell": 1.0, "C113": 0.69}, "gap_eV": {"r²SCAN+rVV10": 2.92, "HSE06-D3(BJ)": 3.69}, "dipole_e_Å": 0.22}, {"state": "the surface after the step", "is": "a minimum", "stiff_vibrations_per_cm": [1388, 3103, 3197], "bonded_neighbours_Å": {"C113": "H115 1.09, H114 1.09, Si112 1.85"}, "bader_charges_e": {"C113": -0.84}, "moments_muB": {"cell": 1.0, "C113": 0.71}, "gap_eV": {"r²SCAN+rVV10": 3.02, "HSE06-D3(BJ)": 3.77}, "band_edges_from_the_vacuum_eV": {"r²SCAN+rVV10": {"highest_filled": -6.41, "lowest_empty": -3.39}, "HSE06-D3(BJ)": {"highest_filled": -6.91, "lowest_empty": -3.15}}, "dipole_e_Å": 0.19}, {"state": "the leaving gas", "is": "a molecule of H₂O", "lengths_Å": {"O125–H116": 0.96}, "stiff_vibrations_per_cm": [1642, 3810, 3911], "bonded_neighbours_Å": {"H116": "O125 0.96", "O125": "H116 0.96, H126 0.96"}, "bader_charges_e": {"H116": 0.57, "O125": -1.14}, "homo_lumo_gap_eV": {"r²SCAN+rVV10": 7.22, "HSE06-D3(BJ)": 7.97}}]}, "structures": {"about": "Positions in Å of the reacting groups and the atoms that hold them, with the vacuum along +z. The slab is periodic in its plane, so two bonded atoms may be printed a cell apart. The minima and saddles are r²SCAN+rVV10's.", "the path's start": "Si112 1.08 10.83 15.43; C113 1.95 12.12 16.45; H114 2.97 12.28 16.10; H115 1.42 13.08 16.45; H116 2.00 11.79 17.49; O125 2.15 11.31 19.75; H126 2.49 12.10 20.19", "the path's end": "Si112 1.16 11.13 15.41; C113 2.19 12.51 16.11; H114 3.21 12.67 15.77; H115 1.85 13.17 16.90; H116 2.60 11.32 18.19; O125 2.10 10.88 18.89; H126 2.48 11.22 19.70"}, "run_times": ["search for the lowest product with the learned potential PET-MAD and D3(BJ), 2 runs (126 to 134 atoms): 323 to 604 s each on 16 vCPUs (AMD EPYC).", "first guesses at the step's saddles with the learned potential PET-MAD and D3(BJ) (134 atoms): 273 s on 16 vCPUs (Intel Xeon).", "relaxations with a learned potential, and not DFT (124 atoms): 37 s on one shared H100.", "checks of the proposed structures with the learned potential PET-MAD and D3(BJ) (134 atoms): 56 s on 8 vCPUs (AMD EPYC).", "r²SCAN+rVV10 relaxation in our DFT code, with the learned potential PET-MAD choosing the steps, 11 runs (112 to 124 atoms): 32 to 223 s each on 16 vCPUs (AMD EPYC, Intel Xeon).", "r²SCAN+rVV10 single point in our DFT code, with a search for lower electronic states, 13 runs (112 to 126 atoms): 43 to 329 s each on 16 vCPUs (AMD EPYC, Intel Xeon).", "r²SCAN+rVV10 relaxation of a molecule in our DFT code, with the learned potential PET-MAD choosing the steps, 3 runs (2 to 22 atoms): 28 to 37 s each on 8 vCPUs (AMD EPYC).", "r²SCAN+rVV10 single point of a molecule in our DFT code, with a search for lower electronic states, 3 runs (2 to 22 atoms): 20 to 52 s each on 8 vCPUs (AMD EPYC, Intel Xeon).", "r²SCAN+rVV10 search for saddles and their ends in our DFT code, with the learned potential PET-MAD choosing the steps (126 atoms): 3,348 s on 16 vCPUs (AMD EPYC).", "rev-vdW-DF2 single point of a molecule in our DFT code, with a search for lower electronic states, 2 runs (2 to 3 atoms): 20 to 28 s each on 8 vCPUs (AMD EPYC, Intel Xeon).", "RPBE single point of a molecule in our DFT code, with a search for lower electronic states, 2 runs (2 to 3 atoms): 8 to 9 s each on 8 vCPUs (AMD EPYC, Intel Xeon).", "HSE06-D3(BJ) single point of a molecule in our DFT code, with a search for lower electronic states, 2 runs (2 to 3 atoms): 11 to 32 s each on 8 vCPUs (AMD EPYC, Intel Xeon).", "ωB97M-V single point of a molecule in our DFT code, with a search for lower electronic states, 2 runs (2 to 3 atoms): 33 to 86 s each on 8 vCPUs (AMD EPYC, Intel Xeon).", "rev-vdW-DF2 single point in our DFT code, with a search for lower electronic states (124 atoms): 71 s on 16 vCPUs (AMD EPYC).", "RPBE single point in our DFT code, with a search for lower electronic states (124 atoms): 34 s on 16 vCPUs (AMD EPYC).", "HSE06-D3(BJ) single point in our DFT code, with a search for lower electronic states (124 atoms): 19 s on one H200.", "ωB97M-V single point in our DFT code, with a search for lower electronic states (124 atoms): 26 s on one H200.", "rev-vdW-DF2 single points on 2 structures in our DFT code, with a search for lower electronic states (126 atoms): 192 s on 16 vCPUs (AMD EPYC).", "RPBE single points on 2 structures in our DFT code, with a search for lower electronic states (126 atoms): 117 s on 16 vCPUs (AMD EPYC).", "HSE06-D3(BJ) single points on 2 structures in our DFT code, with a search for lower electronic states (126 atoms): 34 s on one H200.", "ωB97M-V single points on 2 structures in our DFT code, with a search for lower electronic states (126 atoms): 54 s on one H200.", "r²SCAN+rVV10 force constants by finite differences in our DFT code, 3 runs (123 to 126 atoms): 324 to 1,072 s each on 16 vCPUs (AMD EPYC).", "r²SCAN+rVV10 force constants by finite differences in our DFT code, 2 runs (2 to 3 atoms): 56 to 64 s each on 8 vCPUs (AMD EPYC, Intel Xeon).", "single points of a molecule or a capped cluster in HSE06-D3(BJ), ωB97M-V, r²SCAN+rVV10, in a triple-zeta basis, in our DFT code, 5 runs (2 to 10 atoms): 5 to 15 s each on 8 vCPUs (AMD EPYC, Intel Xeon).", "CCSD(T) of a molecule or a capped cluster in a triple-zeta basis, with MP2 in a quadruple-zeta one, in our DFT code, 5 runs (2 to 10 atoms): 6 to 55 s each on 8 vCPUs (AMD EPYC, Intel Xeon)."]}